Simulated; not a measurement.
{"formula": "SrV6O11", "space_group": "Cc", "property": "Bader charges", "method": {"name": "r²SCAN+U (U = 1 eV on V), with Bader's analysis of the density", "program": "our DFT code", "known_error": "In our tests on over 100 crystals, our DFT code's and VASP's mean charges of an element differed by 0.01 e in the median, and by about 0.3 e at most, in perchlorates, where our DFT code's match a calculation with all the electrons."}, "notes": ["Sites are numbered by element in the order of the structure's list, and are given only where an element's atoms differ by 0.05 e or more.", "A Bader charge is not an oxidation state: in a salt it's usually smaller, and in an alloy it also counts how the atoms share the space.", "Our own script averages the atoms' charges, and gives any maximum of the density on a bond between two like atoms of a non-metal or metalloid to those atoms.", "The remaining notes are on the crystal's structure and ground state.", "In our tests on oxides, the gap in r²SCAN with a U missed measured ones by 0.5 eV on average, and was about as often too wide as too narrow.", "r²SCAN+U can choose the wrong magnetic order, or give one to a crystal that really has none.", "With a U, an order of the d orbitals can distort a crystal far more than it really does."], "values": {"mean_charges_e": {"Sr": 1.66, "V": 2.03, "O": -1.26}, "charges_of_unlike_sites_e": {"V1": 2.0, "V2": 2.12, "V3": 2.12, "V4": 1.99, "V5": 1.99, "V6": 1.95, "O1": -1.27, "O2": -1.27, "O3": -1.28, "O4": -1.28, "O5": -1.26, "O6": -1.24, "O7": -1.26, "O8": -1.27, "O9": -1.19, "O10": -1.26, "O11": -1.25}, "mean_basin_volumes_Å3": {"Sr": 16.2, "V": 7.6, "O": 11.7}}, "structure": {"cell": {"a": 5.865, "b": 9.997, "c": 13.029, "beta": 90.26}, "sites": [["Sr", "4a", 0, 0.1691, 0], ["V", "4a", 0.0009, 0.4993, 0.6049], ["V", "4a", 0.0057, 0.0025, 0.7487], ["V", "4a", 0.0057, 0.1631, 0.4974], ["V", "4a", 0.0069, 0.499, 0.893], ["V", "4a", 0.2531, 0.2481, 0.7483], ["V", "4a", 0.2553, 0.2507, 0.2496], ["O", "4a", 0.0029, 0.1624, 0.3396], ["O", "4a", 0.0041, 0.1622, 0.6572], ["O", "4a", 0.006, 0.3272, 0.1674], ["O", "4a", 0.01, 0.3251, 0.8309], ["O", "4a", 0.0104, 0.3491, 0.4991], ["O", "4a", 0.2326, 0.4223, 0.9997], ["O", "4a", 0.2444, 0.0841, 0.8317], ["O", "4a", 0.2449, 0.085, 0.1671], ["O", "4a", 0.2698, 0.0825, 0.4989], ["O", "4a", 0.2746, 0.4138, 0.3309], ["O", "4a", 0.2761, 0.4141, 0.6697]], "relaxed_in": "r²SCAN+U (U = 1 eV on V)", "starting_structure": "a measured one from the Crystallography Open Database"}, "ground_state": {"method": "r²SCAN+U", "program": "our DFT code", "energy_above_hull_meV_per_atom": 5, "magnetic_order": "ferrimagnetic"}, "notes_on_the_results": {"notes": ["The remaining notes are on the crystal's structure and ground state.", "The crystal's structure is within 0.1 Å of space group Ama2.", "The crystal's relaxation began in space group P6_3mc with 36 atoms in the primitive cell, and didn't keep that symmetry."]}, "run_times": {"this_property": ["Our DFT code, r²SCAN+U single point with Bader charges (36 atoms, 120 k-points, spin-polarised): 1.7 min on 16 vCPUs (AMD EPYC)."]}}